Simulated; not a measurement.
{"what": "Modifying a surface, as before an etch: H replaced by Br, on Si(100)-(2×1), with one H on each dimer atom", "coverage": "6 exchanges in the cell, which is 5.1 per nm², or 3/4 for each (1×1) cell of the unreconstructed face", "series": "The coverage changes, through 1, 2, 4, 6 and 8 in the cell.", "method": "Plane-wave PAW DFT in our DFT code, with a smooth cutoff centred on 570 eV, a Γ-centred 3×3 mesh, a dipole correction, and Gaussian smearing of 0.02 eV, extrapolated to zero. Slabs and gases were relaxed in r²SCAN+rVV10. RPBE, rev-vdW-DF2 and HSE06 are single points on the r²SCAN+rVV10 structures and lattice, and of those only rev-vdW-DF2 has dispersion. The cell keeps the untreated lattice, so a modified layer can be strained. Energies have no zero-point, thermal or spin–orbit terms, and none is a barrier. Each slab's energy had a search for lower electronic states, spin-polarised ones included (a lighter one in HSE06). Each gas is the lowest of a few shapes, in each functional's own lowest spin, which needn't be the measured ground state.", "starting_surface": "H₂₄Si₅₆, over 118.2 Å². The slab was cut from the bulk crystal, with 7 atomic layers and an H-capped back. The lowest 2 layers and their H are held. This is the flat monohydride, whereas a wafer that was last cleaned in HF is rougher and richer in H.", "search": "Basin hopping with short anneals, on the learned potentials PET-MAD-XS and PET-MAD-S (1.6), which have no spin, tried 5,943 structures, with the added atoms on the surface, in its bonds and beneath it. The lowest structures on like materials and with other added elements were also tried here, first on a learned potential. The surface's own atoms could move, but none was added or lost beyond the exchange, which fixes only the net composition. A structure didn't count if a molecule had come off (but for a hydride that hydrogen bonds hold), if two like added atoms had bonded, if one lay among the held atoms, or if it stood over 6 Å above the starting top. DFT calculated 15 of them and relaxed 7, with PET-MAD-S choosing the optimiser's steps. The lowest in this cell needn't be the real surface's form, nor one that it can reach.", "known_errors": "This kind's check against measurements passed for structures, and missed for energies and levels. In r²SCAN+rVV10, 25 bond lengths of adatoms on metals, Si and Ge were off by a mean 1.3% (0.03 Å), and the commonest site was right in all 30 layers, though for I on Ni(100) the lowest structure was a rebuilt one, and not the measured overlayer. It overbound H, O, Cl and I on metals by a mean 12% of the bond to the free atom (0.41 eV in 14 cases, against a mark of 8%), and by 28% in the four with a halogen. On those 14, rev-vdW-DF2 erred by 12% and RPBE by 5%. They take the lowest calculated coverage, which can be below the measured one. In r²SCAN+rVV10, eight changes of a work function, ionisation energy or electron affinity were off by a mean 38% (0.51 eV, against a mark of 25%), and 11 of 12 measured signs were right. The largest error was 87% (2.6 eV), for O on diamond, where the search found a rebuilt layer that the real surface needn't have. No binding energy was checked on a semiconductor. Against nine measured enthalpies of reactions among main-group gases, the bare electronic energies were off by a mean 2% (0.16 eV) in r²SCAN+rVV10, 8% in RPBE, 5% in rev-vdW-DF2 and 2% in HSE06. Against four of tungsten's fluorides, which also lack spin–orbit coupling, r²SCAN+rVV10 overbound by a mean 7% (0.9 eV). Removal energies haven't been checked against measurements, and aren't etch rates. They can jump by several eV between coverages, with how well the hole heals. Of about 1,600 whose remaining atoms another calculation also reached, a fifth were over 10% lower with the rest in its lowest known form. RPBE's removal energies can be far below the others'. In one test each on Si, TiN and HfO₂, relaxing the slabs in RPBE at its own volume raised them by 1, 5 and 19% (up to 0.65 eV), which closed under a fifth of that difference. A second search, twice as hard and from another seed, ended over 0.05 eV a cell above or below the first in 3 of 78 plain overlayers, and in 33 of 76 rebuilt layers. Those 33 differed by a median 3% of the mean reaction energy (0.04 eV), and four by over 10%. On the same structures and one k-point, VASP differed from our DFT code by a mean 0.7% in both 173 reaction energies (0.01 eV) and 100 removal energies (0.03 eV).", "lowest_structure_in_r²SCAN+rVV10": "The added atoms lie on the surface, and break none of its back bonds.", "reaction_energies_eV (negative is downhill)": [{"reaction": "H(surface) + HBr(g) → Br(surface) + H₂(g)", "mean_from_the_starting_surface": {"r²SCAN+rVV10": -0.89, "RPBE": -0.61, "rev-vdW-DF2": -0.88, "HSE06": -0.66}, "methods_on_its_sign": "they agree", "mean_from_4_to_6_in_the_cell": {"r²SCAN+rVV10": -0.83, "RPBE": -0.47, "rev-vdW-DF2": -0.81, "HSE06": -0.56}}, {"reaction": "H(surface) + 1/2 Br₂(g) → Br(surface) + 1/2 H₂(g)", "mean_from_the_starting_surface": {"r²SCAN+rVV10": -1.41, "RPBE": -1.09, "rev-vdW-DF2": -1.32, "HSE06": -1.2}, "methods_on_its_sign": "they agree"}], "taking_off_an_atom": {"about": "The energy to take one atom of the surface into the gas, alone or with ligands from within 5 Å. PET-MAD-S ranked up to 12 unlike atoms that have enough within that reach, mostly with only their own and the nearest others, and DFT relaxed what the easiest of those left behind. That had no further search, so each value is an upper bound on its reaction's energy in this cell. A lone atom was taken from a modified site. Bonds and moves are net changes, since a like atom can drop into the hole. Only these products were tried.", "from_this_surface": [{"leaves_as": "SiBr(g)", "its_unpaired_electrons_in_r²SCAN+rVV10": 1, "energy_eV": {"r²SCAN+rVV10": 6.14, "RPBE": 4.94, "rev-vdW-DF2": 5.67, "HSE06": 5.92}, "methods_on_the_sign": "they agree", "bonds_cut": {"Si–Si": 3, "Si–H": 1, "Si–Br": 1}, "net_bonds_gained_by_the_rest": {"Si–H": 1}, "its_ligands": "It had none of its 1 ligand, and took 1 from other atoms.", "atoms_tried": 5, "largest_move_of_the_rest_Å": 2.38}, {"leaves_as": "SiBr₂(g)", "its_unpaired_electrons_in_r²SCAN+rVV10": 0, "energy_eV": {"r²SCAN+rVV10": 5.74, "RPBE": 4.03, "rev-vdW-DF2": 4.97, "HSE06": 5.25}, "methods_on_the_sign": "they agree", "bonds_cut": {"Si–Si": 3, "Si–Br": 1}, "its_ligands": "It had 1 of its 2 ligands, and took 1 from other atoms.", "atoms_tried": 4, "largest_move_of_the_rest_Å": 0.42}, {"leaves_as": "SiBr₄(g)", "its_unpaired_electrons_in_r²SCAN+rVV10": 0, "energy_eV": {"r²SCAN+rVV10": 6.41, "RPBE": 4.6, "rev-vdW-DF2": 5.84, "HSE06": 5.8}, "methods_on_the_sign": "they agree", "bonds_cut": {"Si–Si": 3, "Si–Br": 3}, "its_ligands": "It had 1 of its 4 ligands, and took 3 from other atoms.", "atoms_tried": 1, "largest_move_of_the_rest_Å": 0.58}], "from_the_starting_surface": [{"leaves_as": "SiH(g)", "its_unpaired_electrons_in_r²SCAN+rVV10": 1, "energy_eV": {"r²SCAN+rVV10": 6.92, "RPBE": 6.04, "rev-vdW-DF2": 6.48, "HSE06": 6.86}, "methods_on_the_sign": "they agree", "bonds_cut": {"Si–Si": 3}, "its_ligands": "It had 1 of its 1 ligand already.", "atoms_tried": 3, "largest_move_of_the_rest_Å": 1.04, "with_the_rest_in_its_lowest_known_form": {"about": "Another calculation reached a lower structure of the remaining atoms, by taking SiI off the surface with H replaced by I (1 in the cell). Getting there from this one may take several hops, which weren't calculated.", "energy_eV": {"r²SCAN+rVV10": 6.76, "RPBE": 5.9, "rev-vdW-DF2": 6.31, "HSE06": 6.73}}}]}, "the_modified_layer": {"about": "All in r²SCAN+rVV10, as means over each group. For the surface's own atoms, two numbers are the values before and after the modification. Bonds are judged by distance. A back bond joins two of the starting surface's atoms, other than H and terminal groups, and counts as broken once it's 25% longer or another atom has gone into it. ICOHP (more negative for a stronger covalent bond, and not a bond energy) and the bond order ICOBI come from our DFT code's own, still provisional projection, and compare only between bonds of the same elements. Bader's charges are left out where their basins are in doubt. Löwdin's depend on the projection, and show only trends.", "added_atoms": [{"atoms": "6 Br, bonded to 1 Si", "height_over_those_Å": 2.09, "Bader_charge_e": -0.68, "Löwdin_charge_e": -0.15, "Br–Si": {"length_Å": 2.229, "ICOHP_eV": -6.41, "ICOBI": 0.93}}], "lowest_and_highest_added_atom_over_the_starting_top_Å": [0.67, 0.68], "mean_distance_to_the_nearest_like_added_atom_Å": {"Br": 3.88}, "the_surface's_atoms": [{"atoms": "6 Si, bonded to 1 Br of the added atoms", "rise_Å": -0.02, "Bader_charge_e": [0.68, 0.61], "change_of_Löwdin_charge_e": 0.14, "back_bonds_an_atom": {"before": 3.0, "kept": 3.0}, "kept_back_bonds": {"to": "Si", "length_Å": [2.373, 2.376], "ICOHP_eV": [-5.35, -5.29], "ICOBI": [0.934, 0.88]}}], "broken_back_bonds_in_the_cell": 0}, "levels_eV": {"about": "The edges are the highest filled and lowest empty levels on the mesh, from the vacuum over the top face. The whole slab's are often states of its untreated back. They are a thin slab's, which may be surface states, and aren't the bulk's ionisation energy or electron affinity.", "edges": {"r²SCAN+rVV10": {"before": {"whole_slab": [-5.22, -3.77]}, "after": {"whole_slab": [-5.91, -4.57]}}, "HSE06": {"before": {"whole_slab": [-5.46, -3.59]}, "after": {"whole_slab": [-6.21, -4.44]}}}, "rise_of_the_vacuum_level_over_the_held_atoms'_potential": {"r²SCAN+rVV10": 0.75, "RPBE": 0.66, "rev-vdW-DF2": 0.68, "HSE06": 0.81}}, "other_structures": {"others_that_r²SCAN+rVV10_relaxed_to_within_0.01_to_0.2_eV_a_cell": 4}, "structure": {"about": "Relaxed in r²SCAN+rVV10, in Cartesian Å, and without its 52 deepest atoms.", "cell": [[10.872, 0.0, 0.0], [0.0, 10.872, 0.0], [0.0, 0.0, 30.0]], "added": ["Br 10.76 2.62 13.02", "Br 5.53 8.27 13.02", "Br 2.63 10.76 13.02", "Br 8.27 5.53 13.02", "Br 2.64 5.52 13.01", "Br 5.52 2.63 13.01"], "others": ["H 8.27 10.76 12.34", "H 10.76 8.26 12.34", "Si 10.36 8.66 10.96", "Si 8.66 10.36 10.96", "Si 3.22 4.93 10.94", "Si 4.94 3.22 10.94", "Si 0.49 2.20 10.92", "Si 5.96 7.66 10.92", "Si 2.20 0.49 10.92", "Si 7.66 5.96 10.92", "Si 1.42 4.01 9.74", "Si 4.14 6.73 9.74", "Si 6.73 4.14 9.73", "Si 4.01 1.42 9.73", "Si 9.57 1.27 9.71", "Si 6.89 9.45 9.71", "Si 1.27 9.57 9.71", "Si 9.45 6.89 9.71", "Si 2.71 8.15 8.48", "Si 0.00 5.44 8.48", "Si 8.15 2.71 8.48", "Si 5.44 0.00 8.48"]}, "run_times": ["r²SCAN+rVV10 relaxation of the starting surface in our DFT code, with other functionals' single points (80 atoms): 309 s on 16 vCPUs (AMD EPYC).", "r²SCAN+rVV10 relaxations of a gas in our DFT code, with other functionals' single points, 7 runs (2 to 5 atoms): 29 to 682 s each on 8 vCPUs (AMD EPYC, Intel Xeon).", "relaxations with the treatment undone, on the learned potential PET-MAD-S (1.6): 106 s on 16 vCPUs (AMD EPYC).", "r²SCAN+rVV10 relaxations of the surfaces that products leave behind, in our DFT code, with other functionals' single points, 3 runs (75 to 78 atoms): 731 to 3,505 s each on 16 vCPUs (AMD EPYC, AMD EPYC 9755).", "HSE06 single points in our DFT code, from r²SCAN+rVV10's states, 2 runs (80 atoms): 49 to 68 s each on one H200.", "a look for atoms to remove, on the learned potential PET-MAD-S (1.6): 27 s on 16 vCPUs (AMD EPYC).", "basin hopping on the learned potentials PET-MAD-XS and PET-MAD-S (1.6), 2 runs (80 atoms): 753 to 1,158 s each on 16 vCPUs (AMD EPYC, Intel Xeon).", "r²SCAN+rVV10 relaxations of a coverage's candidates in our DFT code, with other functionals' single points (80 atoms): 860 s on 16 vCPUs (AMD EPYC).", "relaxations with a learned potential, and not DFT, 2 runs (80 atoms): 1 s each on one shared H100.", "HSE06 single points in our DFT code, from r²SCAN+rVV10's states (78 atoms): 31 s on one H100."]}